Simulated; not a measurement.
{"formula": "Fe2NiPt6", "space_group": "Fmmm", "property": "magnetocrystalline anisotropy and orbital moments", "method": {"name": "r²SCAN with spin–orbit coupling, in the projected form, by second variation, summed by tetrahedra", "program": "dft", "known_error": "On 20 ferromagnetic metals in our tests, given their measured structures and orders, it had the measured easy direction for 16 and the anisotropy constant within a factor of two for 10, but another order can reverse its sign. r²SCAN has no unique form for spins that can tilt. On 60 random magnets with small cells, in the DFT code but with smearing, older PAW data and coarser k-meshes, the spin–orbit part in its multicollinear form, which we trust less, differed from the projected form's by a median of 21%, and had the other sign for 6. In the projected form, second variation came within 10% of self-consistent runs for 56 of the 58 of those that had both."}, "notes": ["The anisotropy field is 2K/M, the magnetic hardness is √(K/μ₀M²), and the bound on the energy product is for a coercivity as large as that field.", "With so heavy an element, second variation can be a third off a self-consistent result.", "The anisotropy is for 0 K, and includes the dipolar energy. We haven't tested the orbital moments against measurements.", "An element's sites are numbered as they come in the structure.", "The remaining notes are on the crystal's structure and ground state.", "r²SCAN puts the magnetic metals Cr, Fe and Co too low in energy beside many of their compounds, so one that has been made can seem unstable, most of all where that element is among its competing phases.", "r²SCAN can give a metal moments that are too large, or that the real one lacks, and can choose the wrong order."], "structure": {"cell": {"a": 3.894, "b": 11.232, "c": 11.704}, "sites": [["Fe", "8i", 0, 0, 0.3412], ["Ni", "4a", 0, 0, 0], ["Pt", "8h", 0, 0.3406, 0], ["Pt", "16m", 0, 0.1546, 0.1678]], "relaxed_in": "r²SCAN", "starting_structure": "a calculated one from the Alexandria database"}, "values": {"anisotropy_constant_MJ_per_m3": 2.19, "anisotropy_energy_meV_per_magnetic_atom": 0.58, "easy_axis": "c", "hard_axis": "b", "direction_is_clear_of_the_k_point_error": true, "anisotropy_field_T": 6.1, "magnetic_hardness_parameter": 1.84, "bound_on_the_energy_product_kJ_per_m3": 161, "spin_magnetisation_T": 0.9, "orbital_moments_μB": {"spins along c": {"Fe": 0.062, "Ni": -0.001, "Pt1": 0.097, "Pt2": 0.078}, "spins along a": {"Fe": 0.062, "Ni": 0.003, "Pt1": 0.081, "Pt2": 0.085}}}, "ground_state": {"method": "r²SCAN", "program": "dft", "energy_above_hull_meV_per_atom": 1, "magnetic_order": "ferromagnetic"}, "notes_on_the_results": {"notes": ["Spin–orbit coupling is added to the collinear state by second variation. In r²SCAN the spin moments within atomic spheres are Fe 3.45, Ni 0.98, Pt1 0.39, Pt2 0.38 μB. The magnetic atoms are taken to be those of Fe and Ni.", "The easiest direction is c. Spins along a cost 0.58 meV per magnetic atom more, and along b, the hardest, 1.87. The barrier between the first two is K = 2.19 MJ/m³, to within about 0.24 from the k-points and how they are summed.", "In meV per magnetic atom, the energy along a less that along c is made of +0.53 from spin–orbit coupling in second variation with smearing, +0.05 from removing the smearing and +0.00 from the dipolar fields between the atoms (without a sample's shape). Half the change in each element's spin–orbit energy is Fe −0.04, Ni −0.03, Pt +0.49. That splits what two elements cause together equally between them, and would add up to the first part if second order were exact.", "Orbital moments are means over a site's atoms, projected on orthogonalised (Löwdin) atomic orbitals, in second variation, and positive where parallel to the atom's spin.", "The dipolar part is summed over the spin density of the run without spin–orbit coupling. It leaves out each atom's field on itself, taking an atom to be all the points that lie nearest to it.", "In its projected form, r²SCAN sees the spin density only along the direction that is being tested, so a tilt of the spins away from that direction has no exchange field.", "The finest k-mesh has 10,125 points. The directions' energies are summed on it by tetrahedra, which have no smearing but converge more slowly with the k-mesh. The density, the spin and orbital moments and the elements' shares have a Gaussian smearing of 0.1 eV. The PAW data and the cutoff, of 627 eV, are the defaults of the DFT code."]}, "run_times": {"this_property": ["r²SCAN single point (9 atoms, 375 k-points, spin-polarised): 35 s on 4 vCPUs (Intel Xeon).", "NumPy and SciPy, dipolar sum over the spin density: 5 s on 4 vCPUs (Intel Xeon).", "r²SCAN single point with force-theorem magnetic anisotropy, continued from the converged state, 2 runs (9 atoms, 375 k-points, spin-polarised): 7.0 min (3,000-point k-mesh for the non-self-consistent bands) and 14 min (10,125-point k-mesh for the non-self-consistent bands) on 4 vCPUs (Intel Xeon).", "Together these used 88 vCPU-minutes."]}}